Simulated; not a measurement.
{"formula": "LiAg2AlF6", "space_group": "Fm-3m", "property": "Bader charges", "method": {"name": "r²SCAN, with Bader's analysis of the density", "program": "our DFT code", "known_error": "In our tests on over 100 crystals, our DFT code's and VASP's mean charges of an element differed by 0.01 e in the median, and by about 0.3 e at most, in perchlorates, where our DFT code's match a calculation with all the electrons."}, "notes": ["A Bader charge is not an oxidation state: in a salt it's usually smaller, and in an alloy it also counts how the atoms share the space.", "Our own script averages the atoms' charges, and gives any maximum of the density on a bond between two like atoms of a non-metal or metalloid to those atoms.", "The remaining notes are on the crystal's structure and ground state.", "r²SCAN puts Cu's and Ag's filled d levels too high, so such a compound's gap is typically 1 to 2 eV too narrow, and can close."], "values": {"mean_charges_e": {"Li": 0.92, "Ag": 0.82, "Al": 2.64, "F": -0.87}, "mean_basin_volumes_Å3": {"Li": 2.9, "Ag": 17.1, "Al": 3.0, "F": 11.8}}, "structure": {"cell": {"a": 7.623}, "sites": [["Li", "4a", 0, 0, 0], ["Ag", "8c", 0.25, 0.25, 0.25], ["Al", "4b", 0.5, 0.5, 0.5], ["F", "24e", 0.2627, 0, 0]], "relaxed_in": "r²SCAN", "starting_structure": "a calculated one from the Open Quantum Materials Database"}, "ground_state": {"method": "r²SCAN", "program": "our DFT code", "energy_above_hull_meV_per_atom": 0, "magnetic_order": "none"}, "run_times": {"this_property": ["Our DFT code, r²SCAN single point with Bader charges (10 atoms, 7×7×7 k-mesh): 4 s on 4 vCPUs (AMD EPYC)."]}}